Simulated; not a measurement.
{"formula": "Hf4In2CN", "space_group": "P-3m1", "property": "plasma frequency and Fermi velocity", "method": {"name": "r²SCAN", "program": "The DFT code and BoltzTraP2 26.3.1", "known_error": "In our tests on 28 metals, its plasma frequencies missed the measured ones by 13% in the median and were mostly too high, most of all in the magnets Fe and FeSn, at 1.7 and 2.6 times the measured."}, "notes": ["BoltzTraP2 interpolated the bands from 423 irreducible k-points. The sums over the Fermi surface are at 300 K, without spin–orbit coupling. The plasma frequency is Drude's, unscreened. All electrons are taken to have one mean free path λ, which isn't calculated. Correlations that make electrons heavier are left out."], "structure": {"cell": {"a": 3.281, "c": 14.72}, "sites": [["Hf", "2d", "1/3", "2/3", 0.0836], ["Hf", "2d", "1/3", "2/3", 0.4172], ["In", "2d", "1/3", "2/3", 0.7485], ["C", "1a", 0, 0, 0], ["N", "1b", 0, 0, 0.5]], "relaxed_in": "r²SCAN", "starting_structure": "a calculated one from the Open Quantum Materials Database"}, "values": {"plasma_frequency_eV": 3.52, "rms_fermi_velocity_1e5_m_per_s": 4.41, "resistivity_times_mean_free_path_1e-16_ohm_m2": 19.8, "lowest_plasma_frequency_eV": 2.64, "highest_plasma_frequency_eV": 3.89, "resistivity_times_mean_free_path_along_best_axis_1e-16_ohm_m2": 16.8, "resistivity_times_mean_free_path_along_worst_axis_1e-16_ohm_m2": 30.2}, "ground_state": {"method": "r²SCAN", "program": "dft", "energy_above_hull_meV_per_atom": 3, "magnetic_order": "none"}, "notes_on_the_results": {"notes": ["The plasma frequency is 3.89 eV in the ab plane and 2.64 along c, with a root mean square of 3.52. On their own k-mesh, these sums have 0.42 states per eV and atom at the Fermi level.", "The resistivity times λ is 16.8 × 10⁻¹⁶ Ω m² in the ab plane and 30.2 along c, with a harmonic mean of 19.8."]}, "run_times": {"this_property": ["r²SCAN single point with band energies (8 atoms, 432 k-points, bands at 88 k-points): 22 s on 4 vCPUs (AMD EPYC).", "r²SCAN single point with band energies, 4 runs (8 atoms, 432 k-points): from 11 s (bands at 182 k-points) to 15 s (bands at 320 k-points) on 16 vCPUs (AMD EPYC), summing to 52 s.", "BoltzTraP2, band interpolation and Boltzmann transport, 3 runs (8 atoms, 6 bands): from 6 s (88 irreducible k-points) to 7 s (423 irreducible k-points) on 4 vCPUs (AMD EPYC), summing to 19 s.", "Together these used 17 vCPU-minutes."]}}